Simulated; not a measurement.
{"formula": "CoNb2O6", "space_group": "Pbcn", "property": "relaxed structure and ground state", "method": {"name": "revPBE", "program": "dft", "in_general": "The crystal is relaxed with density functional theory in a plane-wave PAW code, using revPBE, a GGA functional, with spin. DFT starts from a learned potential's guess (PET-MAD or PET-OMat) where that lies near the starting structure, and from the starting structure too where the guess goes far. A few collinear magnetic orders are tried wherever a moment survives, and the relaxation keeps the starting symmetry unless such an order lowers it. All this is at 0 K, for perfectly ordered crystals, without zero-point energy, spin–orbit coupling, a Hubbard U or long-range dispersion forces."}, "caution": "Some of these results are doubtful; see the notes after them.", "values": {"volume_Å3_per_atom": 11.82, "density_g_per_cm3": 5.32, "formation_energy_eV_per_atom": -2.081, "band_gap_eV": 0.52, "least_direct_gap_eV": 0.52, "magnetic_order": "ferromagnetic", "net_spin_moment_μB_per_formula_unit": 3.0, "largest_atomic_spin_moment_μB": 2.48}, "structure": {"cell": {"a": 14.319, "b": 5.837, "c": 5.09}, "sites": [["Co", "4c", 0, 0.1511, 0.25], ["Nb", "8d", 0.16, 0.3202, 0.7493], ["O", "8d", 0.0784, 0.1223, 0.9093], ["O", "8d", 0.0966, 0.3925, 0.4265], ["O", "8d", 0.245, 0.3728, 0.0805]], "relaxed_in": "revPBE", "starting_structure": "a measured one from the Crystallography Open Database", "before_relaxation": {"space_group": "Pbcn", "cell": {"a": 14.148, "b": 5.712, "c": 5.045}, "sites": [["Co", "4c", 0, 0.1818, 0.25], ["Nb", "8d", 0.1616, 0.3242, 0.7445], ["O", "8d", 0.0753, 0.1153, 0.8884], ["O", "8d", 0.0952, 0.3966, 0.4329], ["O", "8d", 0.2477, 0.3762, 0.0693]]}}, "measured": ["Measured at an unlisted temperature: a = 14.148 Å, b = 5.712 Å and c = 5.045 Å (Weitzel, Zeitschrift für Kristallographie 144, 238, 1976; COD 8103680). The relaxed volume is 4.3% larger. In the measured cell, the relaxed fractional coordinates put every atom within 0.18 Å of its measured place."], "notes_on_the_results": {"notes": ["Relaxed CoNb₂O₆: space group Pbcn, 36 atoms in the primitive cell, 11.82 Å³ per atom, 5.32 g/cm³", "Neighbours: Co has 6 O (2 at 2.07, 2 at 2.11 and 2 at 2.17 Å) [CoO₆ octahedron, angles 82 to 99°]. Nb has 6 O at 1.83 to 2.33 Å [NbO₆ octahedron, uneven bonds, angles 76 to 106°]. O1 has 1 Nb at 1.83 Å and 2 Co at 2.07 and 2.11 Å. O2 has 2 Nb at 1.92 and 2.11 Å and 1 Co at 2.17 Å. O3 has 3 Nb (1 at 1.96, 1 at 2.10 and 1 at 2.33 Å). The shortest Co–Co distance is 3.10 Å, Nb–Nb 3.30 Å and Co–Nb 3.56 Å.", "Formation energy: −2.081 eV per atom, from ferromagnetic hcp Co (space group P6_3/mmc), bcc Nb (space group Im-3m) and O₂ molecules.", "Magnetism: undecided, since the lowest states are too close to rank with confidence. One has opposed spins and no net moment, and the results here are for another, which is ferromagnetic, with a net moment of 3.00 μB per formula unit (μ₀M = 0.329 T). The moments within atomic spheres, whose radii are about 0.4 of each atom's shortest bond and so grow with it, are Co 2.48, O1 0.07, O2 0.03 μB.", "No state is clearly lower than this one, of those found from 12 collinear starts. On the structure relaxed from parallel spins, rougher runs with fewer k-points give the states these energies in meV per Co, by the share of Co–Co pairs that are opposed: none at 3.10 Å, all at 4.80 Å, all at 5.84 Å and half at 7.69 Å, −0.6; none at 3.10 Å, none at 4.80 Å, none at 5.84 Å and all at 7.69 Å, −0.1; none at 3.10 Å, none at 4.80 Å, none at 5.84 Å and half at 7.69 Å, −0.1; parallel, 0; all at 3.10 Å, all at 4.80 Å, none at 5.84 Å and none at 7.69 Å, +10.5. With the full k-points, and relaxed only where that promised a gain, the best other state lies 0.6 meV per Co lower. That is within these runs' error, and here parallel spins are shown. The gap depends on the order: in revPBE and on the same k-points, the other state, with opposed spins and no net moment, has a gap that is 0.10 eV wider. The list leaves out further states, from +2.6 up.", "Band gap (revPBE): 0.52 eV, direct, at Γ. Both edges belong to the minority spin."]}, "run_times": {"this_calculation": ["The learned potential PET-OMat, first guess at the structure, which DFT may not use (36 atoms): 11 s on 4 vCPUs (Intel Xeon).", "revPBE single point, 6 runs (36 atoms): from 17 s (32 k-points, light settings) to 44 s (32 k-points, spin-polarised, light settings) on 4 vCPUs (AMD EPYC), summing to 3.4 min.", "revPBE single point, 12 runs (spin-polarised): from 11 s (36 atoms, 48 k-points, light settings) to 2.5 min (72 atoms, 24 k-points, light settings) on 16 vCPUs, summing to 9.6 min.", "revPBE relaxation (36 atoms, 50 k-points, spin-polarised, 7 steps): 34 s on 16 vCPUs (Intel Xeon).", "revPBE single point with band energies, 2 runs (36 atoms, 96 k-points, spin-polarised): 84 s (bands at 4 k-points) and 2.3 min (bands at 85 k-points) on 16 vCPUs (Intel Xeon).", "Together these used 3.9 vCPU-hours."]}}